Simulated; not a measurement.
{"formula": "GeAs2Se4", "space_group": "R-3m", "property": "orbital make-up of the electronic states", "method": {"name": "r²SCAN+rVV10, with Löwdin's projections of the states", "program": "our DFT code", "known_error": "In our tests on 61 crystals, our DFT code and VASP agreed within 0.05 eV on a centre and 1 point on a share nine times in ten, but another choice of orbitals often changes a share by 10 to 60% of itself, and typically moves a centre by 0.1 eV, or by 0.3 for an early metal's d and 0.7 for a metal's p."}, "notes": ["Our DFT code projects the states on free atoms' orbitals, made orthogonal by Löwdin's method, and our own script averages over energy, so counts and shares are approximate.", "A shell's centre is the mean energy of the middle 80% of its filled states, over all its element's atoms, and its marks are the means around their 10% and 90% points. Its count includes its share of the bonds, so a formally empty shell has one too.", "Energies are from the valence-band top, and states are counted down to −17 eV. A shell may have gaps between its marks, so its centre is a mean and needn't be a level. Weight in a distant band can pull a mark far out, and the centre too.", "The shares of the highest filled and the lowest empty state are means over any states that are degenerate with them. Those within 0.3 eV can differ, since a flatter band nearby can outweigh that state.", "The rest of the states lies in shells that aren't named, such as most elements' outer s, or in no orbital, as between the atoms.", "These states are calculated without spin–orbit coupling, which would split Se 4p."], "caution": "The crystal's structure or ground state is in some doubt; see the notes after the results.", "values": {"filled_shells": {"Ge 4s": {"electrons_per_atom": 1.8, "centre_eV": -6.98, "lower_mark_eV": -11.2, "upper_mark_eV": -0.6}, "Ge 4p": {"electrons_per_atom": 2.0, "centre_eV": null, "lower_mark_eV": null, "upper_mark_eV": -1.9}, "As 4s": {"electrons_per_atom": 1.9, "centre_eV": -10.56, "lower_mark_eV": -14.8, "upper_mark_eV": -2.2}, "As 4p": {"electrons_per_atom": 2.7, "centre_eV": null, "lower_mark_eV": null, "upper_mark_eV": -2.3}, "Se 4p": {"electrons_per_atom": 4.3, "centre_eV": -3.22, "lower_mark_eV": -7.1, "upper_mark_eV": -0.9}}, "shares_within_0.3_eV_of_the_valence_band_top_percent": {"Se 4p": 68, "Ge 4s": 14, "As 4s": 7, "As 4p": 7, "Ge 4p": 1, "the rest": 4}, "shares_within_0.3_eV_of_the_conduction_band_bottom_percent": {"As 4p": 52, "Se 4p": 17, "Ge 4p": 16, "As 4s": 1, "the rest": 13}, "shares_of_the_highest_filled_state_percent": {"Se 4p": 73, "Ge 4s": 12, "As 4s": 8, "As 4p": 3, "the rest": 4}, "shares_of_the_lowest_empty_state_percent": {"As 4p": 48, "Ge 4p": 20, "Se 4p": 7, "the rest": 25}}, "structure": {"cell": {"a": 3.82, "c": 37.696}, "sites": [["Ge", "3a", 0, 0, 0], ["As", "6c", 0, 0, 0.4239], ["Se", "6c", 0, 0, 0.1282], ["Se", "6c", 0, 0, 0.2896]], "relaxed_in": "r²SCAN+rVV10", "starting_structure": "a calculated one, made by putting other elements into a structure from the Materials Project or the Crystallography Open Database and relaxing it with the learned potential PET-OMat"}, "ground_state": {"method": "r²SCAN+rVV10", "program": "our DFT code", "energy_above_hull_meV_per_atom": 73, "magnetic_order": "none"}, "notes_on_the_results": {"notes": ["Part of Ge 4p lies far down, among the s bands, which pull its lower mark down to −13.6 eV, and can pull its centre too, which comes out at −4.74 eV, so neither is given as a value.", "Part of As 4p lies far down, among the s bands, which pull its lower mark down to −11.2 eV, and can pull its centre too, which comes out at −4.71 eV, so neither is given as a value.", "The remaining notes are on the crystal's structure and ground state.", "At its size, the gap in r²SCAN+rVV10 is typically 20 to 40% too narrow, by our tests, and can be under half the real one."]}, "run_times": {"this_property": ["Our DFT code, r²SCAN+rVV10 single point with density of states (7 atoms, 9×9×9 k-mesh, 17×17×17 k-mesh for the density of states): 23 s on 16 vCPUs (AMD EPYC)."]}}